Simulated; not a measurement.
{"formula": "CaO", "space_group": "Pm-3m", "property": "Seebeck coefficient against doping and temperature", "of": {"carriers": "holes"}, "method": {"name": "Boltzmann equation at a constant relaxation time, on r²SCAN's bands with spin–orbit coupling", "program": "The DFT code and BoltzTraP2 26.3.1", "known_error": "In our only tests with gaps over 1 eV in r²SCAN, on three oxides and TiCoSb, whose gaps reach 2.2 eV, it fell short of all 14 measured coefficients, typically by a third."}, "notes": ["BoltzTraP2 interpolated the bands from 202 k-points that symmetry leaves distinct, and misses further points near the edges by about 2 meV.", "Each mass is that of one parabolic band with as many holes and the same conductivity or Seebeck coefficient.", "While one sign of carrier conducts, the coefficient depends on how the relaxation time changes with energy, and not on its length. The second set of values has scattering in proportion to the density of states, which in doped crystals missed measurements by more, nearly always falling short, and sometimes had the wrong sign.", "Doping only moves the Fermi level in the static crystal's bands, which is crude at 10²¹ per cm³. Phonon drag and polarons are left out, and whether the crystal can be so doped or so heated isn't calculated.", "The remaining notes are on the crystal's structure and ground state.", "The gap in r²SCAN is typically 20 to 30% too narrow, by our tests."], "caution": "Some of these results are doubtful; see the notes after them.", "values": {"net_doping_per_cm3": [1e+18, 1e+19, 1e+20, 1e+21], "seebeck_coefficient_microvolt_per_K": {"300 K": [602, 404, 214, 73], "600 K": [701, 503, 308, 140], "900 K": [773, 575, 379, 202]}, "seebeck_coefficient_with_scattering_by_density_of_states_microvolt_per_K": {"300 K": [546, 349, 165, 37], "600 K": [637, 439, 245, 76], "900 K": [691, 493, 297, 114]}, "conductivity_over_relaxation_time_1e18_per_ohm_m_s": {"300 K": [0.035, 0.35, 3.5, 31], "600 K": [0.032, 0.32, 3.2, 29], "900 K": [0.029, 0.29, 2.9, 27]}, "fermi_level_below_the_valence_band_top_eV": {"300 K": [-0.12, -0.06, 0.01, 0.14], "600 K": [-0.29, -0.17, -0.05, 0.12], "900 K": [-0.49, -0.32, -0.13, 0.08]}, "conductivity_mass_in_electron_masses": {"300 K": [0.8, 0.8, 0.81, 0.9], "600 K": [0.87, 0.87, 0.88, 0.96], "900 K": [0.98, 0.98, 0.99, 1.1]}, "seebeck_mass_in_electron_masses": {"300 K": [2.3, 2.3, 2.3, 2.5], "600 K": [2.5, 2.5, 2.5, 2.8], "900 K": [2.9, 2.9, 2.9, 3.2]}, "highest_power_factor_over_relaxation_time_1e10_W_per_m_K2_s": {"300 K": 19, "600 K": 57, "900 K": 110}, "doping_at_that_power_factor_per_cm3": {"300 K": 3e+20, "600 K": 1e+21, "900 K": 1e+21}, "seebeck_coefficient_at_that_power_factor_microvolt_per_K": {"300 K": 130, "600 K": 140, "900 K": 202}, "gap_of_these_bands_eV": 3.28}, "structure": {"cell": {"a": 2.903}, "sites": [["Ca", "1a", 0, 0, 0], ["O", "1b", 0.5, 0.5, 0.5]], "relaxed_in": "r²SCAN", "starting_structure": "a calculated one from the Materials Cloud three-dimensional crystals database, as copied in the data set Massive Atomic Diversity"}, "ground_state": {"method": "r²SCAN", "program": "dft", "energy_above_hull_meV_per_atom": 477, "magnetic_order": "none"}, "notes_on_the_results": {"notes": ["The bands have a gap of 3.28 eV, against a gap of 3.28 eV without spin–orbit coupling.", "Within 0.3 eV of their top, the valence bands have maxima at M (3 valleys) and at Γ (one valley, shared by 2 bands, 0.29 eV lower). Valleys with a barrier of under 15 meV between them count as one.", "The highest power factor is sought among the dopings of 10¹⁷ to 10²¹ per cm³ that give the coefficient the carriers' own sign, and leave the Fermi level within 0.5 eV of the gap. At 600 and 900 K it is still rising at one of those limits.", "The remaining notes are on the crystal's structure and ground state.", "The crystal lies 477 meV per atom above another structure of this formula, a measured one (COD 9006712) in space group Fm-3m."]}, "run_times": {"this_property": ["r²SCAN+SOC single point with band energies, 3 runs (2 atoms, 500 k-points): from 3 s (bands at 70 k-points) to 4 s (bands at 73 k-points) on 4 vCPUs (AMD EPYC), summing to 11 s.", "BoltzTraP2, band interpolation and Boltzmann transport (2 atoms, 5 bands, 202 irreducible k-points): 9 s on 4 vCPUs (Intel Xeon).", "BoltzTraP2, band interpolation and search for valleys (2 atoms, 5 bands, 202 irreducible k-points): 6 s on 4 vCPUs (Intel Xeon).", "Together these used 1.7 vCPU-minutes."]}}